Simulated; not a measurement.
{"formula": "TlNiPaS3", "space_group": "Cmcm", "property": "electric field gradients and quadrupole couplings", "method": {"name": "r²SCAN", "program": "our DFT code", "known_error": "In our tests on 74 crystals, 83 quadrupole couplings of various elements lay typically 10% from the measured ones, and within 25% four times in five, though small ones can be far off."}, "notes": ["The gradients are for atoms at rest. Vzz is the tensor's principal value of largest size. A coupling is the size of eQVzz/h, for the isotope's tabulated quadrupole moment Q (Stone, IAEA, INDC(NDS)-0833, 2021). A site's number counts its element's sites in the structure's order.", "Spin–orbit coupling is left out, which can move the gradients at and beside Tl and Pa. In our tests it moved some heavy elements' by next to nothing, and Bi's in Bi₂Se₃ by over half.", "The gradient at Ni is less sure than the known error says. In our repeats of gradients over 0.3 × 10²¹ V/m² that passed our other checks, our DFT code's and VASP's sizes differed by over a quarter at 17 of 48 sites of Ni and 12 of 44 of Ir, against 4% of all others.", "We haven't compared a gradient at Tl with measurement, so the known error doesn't cover it.", "The remaining notes are on the crystal's structure and ground state.", "Few compounds of Pa have been made, so a missing competing phase is likelier than usual.", "With spin–orbit coupling a gap in r²SCAN is usually too narrow, so it needn't be nearer the real one than the gap without."], "caution": "Some of these results are doubtful; see the notes after them.", "values": {"sites": {"Tl": {"Vzz_1e21_V_per_m2": 3.72, "asymmetry": 0.95}, "Ni": {"Vzz_1e21_V_per_m2": 1.87, "asymmetry": 0.14, "isotope": "61Ni", "quadrupole_coupling_size_MHz": 7.34, "highest_NQR_line_MHz": 3.68}, "Pa": {"Vzz_1e21_V_per_m2": null}, "S1": {"Vzz_1e21_V_per_m2": 5.09, "asymmetry": 0.92, "Vzz_axis": "along a", "isotope": "33S", "quadrupole_coupling_size_MHz": 8.54, "highest_NQR_line_MHz": 4.84}, "S2": {"Vzz_1e21_V_per_m2": 3.91, "asymmetry": 0.36, "Vzz_axis": "at 14° to its shortest bond (to Ni)", "isotope": "33S", "quadrupole_coupling_size_MHz": 6.57, "highest_NQR_line_MHz": 3.35}}}, "structure": {"cell": {"a": 3.88, "b": 14.194, "c": 10.068}, "sites": [["Tl", "4c", 0, 0.2563, 0.25], ["Ni", "4c", 0, 0.5296, 0.25], ["Pa", "4a", 0, 0, 0], ["S", "4c", 0, 0.9415, 0.25], ["S", "8f", 0, 0.378, 0.5679]], "relaxed_in": "r²SCAN", "starting_structure": "a calculated one from the Alexandria database"}, "ground_state": {"method": "r²SCAN", "program": "our DFT code", "energy_above_hull_meV_per_atom": 0, "magnetic_order": "none"}, "notes_on_the_results": {"notes": ["In 10²¹ V/m², Vzz comes out as +21.3 (asymmetry 0.03) at Pa. That isn't given as a value, since the f shell may be partly filled, and this calculation can't be relied on for which of its orbitals are filled.", "By Löwdin's projections, S1's p orbital along the axis of Vzz holds 1.48 electrons, and the two across it 1.51 each on average; S2's p orbital along the axis of Vzz holds 1.50 electrons, and the two across it 1.50 each on average. These counts move charge from anions to cations, so they compare only between sites with like neighbours, and to about 0.03 electron. In our tests an imbalance of under 0.2 electron followed the gradient poorly.", "Where the asymmetry is near 1, Vzz's sign and axis say little.", "The remaining notes are on the crystal's structure and ground state.", "Without spin–orbit coupling, a narrow gap in r²SCAN of a compound of Sb, Te, Hg or Tl can be too wide as well as too narrow."]}, "run_times": {"this_property": ["Our DFT code, r²SCAN single point with electric field gradients (12 atoms, 144 k-points): 59 s on 4 vCPUs (Intel Xeon).", "Our DFT code, r²SCAN single point (12 atoms, 144 k-points): 59 s on 4 vCPUs (Intel Xeon).", "Together these used 7.9 vCPU-minutes."]}}